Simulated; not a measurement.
{"formula": "BaTc2O8", "space_group": "C2/m", "property": "electric field gradients and quadrupole couplings", "method": {"name": "r²SCAN", "program": "dft", "known_error": "In our tests on 74 crystals, 83 quadrupole couplings of various elements lay typically 10% from the measured ones, and within 25% four times in five, though small ones can be far off."}, "notes": ["The gradients are for atoms at rest. Vzz is the tensor's principal value of largest size. A coupling is the size of eQVzz/h, for the isotope's tabulated quadrupole moment Q (Stone, IAEA, INDC(NDS)-0833, 2021). A site's number counts its element's sites in the structure's order.", "The remaining notes are on the crystal's structure and ground state.", "The gap in r²SCAN is typically 20 to 30% too narrow, by our tests."], "values": {"sites": {"Ba": {"Vzz_1e21_V_per_m2": -11.9, "asymmetry": 0.55, "isotope": "137Ba", "quadrupole_coupling_size_MHz": 68.2, "highest_NQR_line_MHz": 35.8}, "Tc": {"Vzz_1e21_V_per_m2": -4.23, "asymmetry": 0.54, "isotope": "99Tc", "quadrupole_coupling_size_MHz": 13.2, "highest_NQR_line_MHz": 2.14}, "O1": {"Vzz_1e21_V_per_m2": 3.05, "asymmetry": 0.19, "Vzz_axis": "towards a neighbouring Tc", "isotope": "17O", "quadrupole_coupling_size_MHz": 1.89, "highest_NQR_line_MHz": 0.563}, "O2": {"Vzz_1e21_V_per_m2": 4.13, "asymmetry": 0.26, "Vzz_axis": "towards a neighbouring Tc", "isotope": "17O", "quadrupole_coupling_size_MHz": 2.56, "highest_NQR_line_MHz": 0.757}, "O3": {"Vzz_1e21_V_per_m2": 3.63, "asymmetry": 0.29, "Vzz_axis": "towards a neighbouring Tc", "isotope": "17O", "quadrupole_coupling_size_MHz": 2.25, "highest_NQR_line_MHz": 0.663}}}, "structure": {"cell": {"a": 7.412, "b": 7.699, "c": 7.329, "beta": 120.27}, "sites": [["Ba", "2a", 0, 0, 0], ["Tc", "4i", 0.383, 0, 0.6937], ["O", "4i", 0.1833, 0, 0.7443], ["O", "4i", 0.2814, 0, 0.4248], ["O", "8j", 0.0351, 0.3198, 0.81]], "relaxed_in": "r²SCAN", "starting_structure": "a calculated one from the Alexandria database"}, "ground_state": {"method": "r²SCAN", "program": "dft", "energy_above_hull_meV_per_atom": 0, "magnetic_order": "none"}, "notes_on_the_results": {"notes": ["By Löwdin's projections, O1's p orbital along the axis of Vzz holds 1.47 electrons, and the two across it 1.60 each on average; O2's p orbital along the axis of Vzz holds 1.48 electrons, and the two across it 1.64 each on average; O3's p orbital along the axis of Vzz holds 1.47 electrons, and the two across it 1.62 each on average. These counts move charge from anions to cations, so they compare only between sites with like neighbours, and to about 0.03 electron. In our tests an imbalance of under 0.2 electron followed the gradient poorly."]}, "run_times": {"this_property": ["r²SCAN single point with electric field gradients (11 atoms, 200 k-points): 10 s on 4 vCPUs (AMD EPYC).", "r²SCAN single point (11 atoms, 200 k-points): 23 s on 4 vCPUs (Intel Xeon).", "Together these used 2.2 vCPU-minutes."]}}